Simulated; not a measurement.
{"formula": "Ba2Pt4Bi3Sb", "space_group": "P-4m2", "property": "orbital make-up of the electronic states", "method": {"name": "r²SCAN+rVV10, with Löwdin's projections of the states", "program": "our DFT code", "known_error": "In our tests on 61 crystals, our DFT code and VASP agreed within 0.05 eV on a centre and 1 point on a share nine times in ten, but another choice of orbitals often changes a share by 10 to 60% of itself, and typically moves a centre by 0.1 eV, or by 0.3 for an early metal's d and 0.7 for a metal's p."}, "notes": ["Our DFT code projects the states on free atoms' orbitals, made orthogonal by Löwdin's method, and our own script averages over energy, so counts and shares are approximate.", "A shell's centre is the mean energy of the middle 80% of its filled states, over all its element's atoms, and its marks are the means around their 10% and 90% points. Its count includes its share of the bonds, so a formally empty shell has one too.", "Energies are from the Fermi level, and states are counted down to −12 eV, or −17 for Ba 5p, Bi 6s, Bi 6p, Sb 5s and Sb 5p. A shell may have gaps between its marks, so its centre is a mean and needn't be a level. Weight in a distant band can pull a mark far out, and the centre too.", "Densities of states are of both spins, and are converged to about 5%, except beside narrow peaks and in dips. Those at the Fermi level are averaged over about 0.1 eV, so beside a steep edge they take in its tail.", "The rest of the states lies in shells that aren't named, such as most elements' outer s, or in no orbital, as between the atoms. Most metals' empty p shells aren't projected on, so their neighbours' counts and shares take in part of that weight.", "The empty d shell of Ba is projected on for the shares, and not for the counts.", "The d shell of Ba is wide enough to take in part of the neighbours' states, so its weight at the Fermi level can be too high.", "These states are calculated without spin–orbit coupling, which would split Ba 5p, Bi 6p, Pt 5d and Sb 5p."], "values": {"filled_shells": {"Ba 5p": {"electrons_per_atom": 6.0, "centre_eV": -13.66, "lower_mark_eV": -13.9, "upper_mark_eV": -12.8}, "Pt 5d": {"electrons_per_atom": 9.2, "centre_eV": -3.17, "lower_mark_eV": -4.7, "upper_mark_eV": -1.6}, "Bi 6s": {"electrons_per_atom": 1.8, "centre_eV": -11.34, "lower_mark_eV": -12.6, "upper_mark_eV": -5.2}, "Bi 6p": {"electrons_per_atom": 3.5, "centre_eV": -3.51, "lower_mark_eV": -5.9, "upper_mark_eV": -0.5}, "Sb 5s": {"electrons_per_atom": 1.7, "centre_eV": -9.64, "lower_mark_eV": -11.2, "upper_mark_eV": -3.4}, "Sb 5p": {"electrons_per_atom": 3.6, "centre_eV": -3.55, "lower_mark_eV": -6.6, "upper_mark_eV": -0.8}}, "states_at_the_fermi_level_per_eV_per_atom": 0.52, "mean_states_per_eV_per_atom_in_ranges_from_the_fermi_level": {"−1.5 to 0 eV": 0.55, "−0.3 to 0 eV": 0.55, "0 to 0.3 eV": 0.5, "0 to 1.5 eV": 0.36}, "shares_at_the_fermi_level_percent": {"Bi 6p": 31, "Pt 5d": 29, "Ba 5d": 19, "Sb 5p": 7, "Bi 6s": 3, "Sb 5s": 2, "the rest": 9}, "states_at_the_fermi_level_per_eV_per_atom_of_its_element": {"Ba 5d": 0.49, "Pt 5d": 0.37, "Bi 6s": 0.045, "Bi 6p": 0.54, "Sb 5s": 0.092, "Sb 5p": 0.38}}, "structure": {"cell": {"a": 4.902, "c": 10.646}, "sites": [["Ba", "2g", 0, 0.5, 0.2435], ["Pt", "1a", 0, 0, 0], ["Pt", "1b", 0.5, 0.5, 0], ["Pt", "2g", 0, 0.5, 0.6159], ["Bi", "1c", 0.5, 0.5, 0.5], ["Bi", "2g", 0, 0.5, 0.8762], ["Sb", "1d", 0, 0, 0.5]], "relaxed_in": "r²SCAN+rVV10", "starting_structure": "a calculated one from the Alexandria database"}, "ground_state": {"method": "r²SCAN+rVV10", "program": "our DFT code", "energy_above_hull_meV_per_atom": 34, "magnetic_order": "none"}, "notes_on_the_results": {"notes": ["Within 1.5 eV of the Fermi level the density of states, per eV and atom and averaged over about 0.1 eV, is highest (0.77) at −1.20 eV. Within 1.5 eV of the Fermi level it is lowest (0.27) at +1.45 eV."]}, "run_times": {"this_property": ["Our DFT code, r²SCAN+rVV10 single point with density of states, 2 runs (10 atoms, 196 k-points, 1,372-point k-mesh for the density of states): 36 to 46 s each on 16 vCPUs (AMD EPYC).", "Of these, the runs added for the analysis of the shells (methods run: r²SCAN+rVV10) used 12 vCPU-minutes.", "Of these, the runs added for the analysis of the Fermi level (methods run: r²SCAN+rVV10) used 9.6 vCPU-minutes.", "A calculation may also rest on runs that weren't added for it."]}}